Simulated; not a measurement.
{"formula": "C9H11AlO2Se", "space_group": "P-1", "property": "electric field gradients and quadrupole couplings", "method": {"name": "r²SCAN+rVV10", "program": "dft", "known_error": "In our tests on 74 crystals, 83 quadrupole couplings of various elements lay typically 10% from the measured ones, and within 25% four times in five, though small ones can be far off."}, "notes": ["The gradients are for atoms at rest. Vzz is the tensor's principal value of largest size. A coupling is the size of eQVzz/h, for the isotope's tabulated quadrupole moment Q (Stone, IAEA, INDC(NDS)-0833, 2021). A site's number counts its element's sites in the structure's order.", "Our tests had no ²H. Where water or a CH₃, NH₃ or NH₄ group turns, a measured coupling is an average, and can be far smaller.", "The remaining notes are on the crystal's structure and ground state.", "In a crystal of molecules, the gap in r²SCAN+rVV10 was typically 35 to 45% narrower than by G₀W₀ in our tests."], "caution": "Some of these results are doubtful; see the notes after them.", "structure": {"cell": {"a": 7.13, "b": 8.011, "c": 9.633, "alpha": 100.35, "beta": 90.86, "gamma": 109.13}, "sites": [["Al", "2i", 0.2138, 0.1096, 0.3618], ["H", "2i", 0.0133, -0.0158, 0.1172], ["H", "2i", 0.0387, 0.6972, 0.0563], ["H", "2i", 0.0818, 0.2196, 0.1581], ["H", "2i", 0.1181, 0.9138, 0.7611], ["H", "2i", 0.3209, 0.8236, 0.9169], ["H", "2i", 0.4286, 0.5694, 0.3323], ["H", "2i", 0.2922, 0.3135, 0.8123], ["H", "2i", 0.3441, 0.182, 1.0179], ["H", "2i", 0.4274, 0.8207, 0.5391], ["H", "2i", 0.4284, 0.7001, 0.6753], ["H", "2i", 0.4631, 0.9324, 0.717], ["C", "2i", 0.0168, 0.2504, 0.5811], ["C", "2i", 0.0305, 0.0981, 0.2039], ["C", "2i", 0.1863, 0.6984, 0.0863], ["C", "2i", 0.2176, 0.6286, 0.2036], ["C", "2i", 0.3449, 0.7681, 0.0075], ["C", "2i", 0.4051, 0.624, 0.241], ["C", "2i", 0.5007, 0.1712, 0.3575], ["C", "2i", 0.4378, 0.3082, 0.8399], ["C", "2i", 0.4673, 0.2356, 0.9557], ["O", "2i", 0.1209, 0.8959, 0.4214], ["O", "2i", 0.1691, 0.2689, 0.5119], ["Se", "2i", 0.0047, 0.4697, 0.6908]], "relaxed_in": "r²SCAN+rVV10", "starting_structure": "a measured one from the Crystallography Open Database"}, "values": {"sites": {"Al": {"Vzz_1e21_V_per_m2": -7.34, "asymmetry": 0.53, "Vzz_axis": "at 88° to its shortest bond (to O)", "isotope": "27Al", "quadrupole_coupling_size_MHz": 26.0, "highest_NQR_line_MHz": 7.44}, "H1": {"Vzz_1e21_V_per_m2": 2.91, "asymmetry": 0.06, "isotope": "2H", "quadrupole_coupling_size_MHz": 0.201, "highest_NQR_line_MHz": 0.154}, "H2": {"Vzz_1e21_V_per_m2": 2.88, "asymmetry": 0.06, "isotope": "2H", "quadrupole_coupling_size_MHz": 0.199, "highest_NQR_line_MHz": 0.153}, "H3": {"Vzz_1e21_V_per_m2": 2.89, "asymmetry": 0.07, "isotope": "2H", "quadrupole_coupling_size_MHz": 0.2, "highest_NQR_line_MHz": 0.153}, "H4": {"Vzz_1e21_V_per_m2": 2.85, "asymmetry": 0.05, "isotope": "2H", "quadrupole_coupling_size_MHz": 0.197, "highest_NQR_line_MHz": 0.15}, "H5": {"Vzz_1e21_V_per_m2": 2.87, "asymmetry": 0.06, "isotope": "2H", "quadrupole_coupling_size_MHz": 0.198, "highest_NQR_line_MHz": 0.151}, "H6": {"Vzz_1e21_V_per_m2": 2.86, "asymmetry": 0.06, "isotope": "2H", "quadrupole_coupling_size_MHz": 0.197, "highest_NQR_line_MHz": 0.151}, "H7": {"Vzz_1e21_V_per_m2": 2.89, "asymmetry": 0.06, "isotope": "2H", "quadrupole_coupling_size_MHz": 0.2, "highest_NQR_line_MHz": 0.153}, "H8": {"Vzz_1e21_V_per_m2": 2.87, "asymmetry": 0.06, "isotope": "2H", "quadrupole_coupling_size_MHz": 0.198, "highest_NQR_line_MHz": 0.152}, "H9": {"Vzz_1e21_V_per_m2": 2.88, "asymmetry": 0.06, "isotope": "2H", "quadrupole_coupling_size_MHz": 0.199, "highest_NQR_line_MHz": 0.152}, "H10": {"Vzz_1e21_V_per_m2": 2.9, "asymmetry": 0.05, "isotope": "2H", "quadrupole_coupling_size_MHz": 0.2, "highest_NQR_line_MHz": 0.153}, "H11": {"Vzz_1e21_V_per_m2": 2.87, "asymmetry": 0.05, "isotope": "2H", "quadrupole_coupling_size_MHz": 0.198, "highest_NQR_line_MHz": 0.151}, "C1": {"Vzz_1e21_V_per_m2": 3.14, "asymmetry": 0.31}, "C2": {"Vzz_1e21_V_per_m2": -2.03, "asymmetry": 0.14}, "C3": {"Vzz_1e21_V_per_m2": 2.88, "asymmetry": 0.19}, "C4": {"Vzz_1e21_V_per_m2": -2.66, "asymmetry": 0.19}, "C5": {"Vzz_1e21_V_per_m2": 3.16, "asymmetry": 0.06}, "C6": {"Vzz_1e21_V_per_m2": 2.97, "asymmetry": 0.16}, "C7": {"Vzz_1e21_V_per_m2": -1.98, "asymmetry": 0.08}, "C8": {"Vzz_1e21_V_per_m2": 3.02, "asymmetry": 0.11}, "C9": {"Vzz_1e21_V_per_m2": 3.23, "asymmetry": 0.09}, "O1": {"Vzz_1e21_V_per_m2": -12.7, "asymmetry": 0.98, "isotope": "17O", "quadrupole_coupling_size_MHz": 7.83, "highest_NQR_line_MHz": 2.08}, "O2": {"Vzz_1e21_V_per_m2": 11.7, "asymmetry": 0.86, "isotope": "17O", "quadrupole_coupling_size_MHz": 7.24, "highest_NQR_line_MHz": 1.96}, "Se": {"Vzz_1e21_V_per_m2": -49.9, "asymmetry": 0.69}}}, "ground_state": {"method": "r²SCAN+rVV10", "program": "dft", "energy_above_hull_meV_per_atom": 284, "magnetic_order": "none"}, "notes_on_the_results": {"notes": ["By Löwdin's projections, Al's p orbital along the axis of Vzz holds 0.51 electrons, and the two across it 0.32 each on average. These counts move charge from anions to cations, so they compare only between sites with like neighbours, and to about 0.03 electron. In our tests an imbalance of under 0.2 electron followed the gradient poorly.", "Where the asymmetry is near 1, Vzz's sign and axis say little.", "The remaining notes are on the crystal's structure and ground state.", "The crystal's relaxation moved far from the starting structure.", "Its volume ends 7% smaller than in the measured structure from which it began. The calculation leaves out thermal and zero-point expansion."]}, "run_times": {"this_property": ["r²SCAN+rVV10 single point with electric field gradients (48 atoms, 80 k-points): 20 s on 16 vCPUs (AMD EPYC).", "r²SCAN+rVV10 single point (48 atoms, 80 k-points): 36 s on 16 vCPUs (AMD EPYC).", "Together these used 15 vCPU-minutes."]}}